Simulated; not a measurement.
{"formula": "NH4CsF2", "space_group": "Pnma", "property": "point defect", "of": {"defect": "interstitial H"}, "method": {"name": "HSE06 supercell at one k-point, with the atoms held where r²SCAN left them after a search in PBEsol, and corrected for its size", "program": "VASP 6.6.1, with our DFT code for the band gap and the permittivities, and pydefect 0.10.1 for the correction", "known_error": "Hydrogen's levels were 0.09 eV from measured ones on average in eight semiconductors, though in wide gaps it came out deep where a shallow state is also seen."}, "notes": ["Charges from +1 to −1 were calculated, in a supercell of 128 atoms whose images lie 11.0 Å apart. There, at one mean-value k-point, away from Γ, VASP relaxed 13 defect structures with PBEsol, and then, with r²SCAN, the best at each charge that the defect held. A relaxation stops, often at its first step in the second functional, once it is predicted to gain under 4 meV more in the first or 8 meV in the second, and that gain is counted. One that runs out of steps may have up to 50 meV left. The size correction (after Kumagai and Oba) uses a static permittivity of 6.5 to 9.2 by axis.", "Only its likeliest places were calculated, so a lower one may have been missed. Only the nearest neighbours are listed, so longer bonds may be left out.", "The remaining notes are on the crystal's structure and ground state.", "The gap in r²SCAN is typically 20 to 30% too narrow, by our tests."], "caution": "Some of these results are doubtful; see the notes after them.", "structure": {"cell": {"a": 7.189, "b": 4.139, "c": 13.622}, "sites": [["Cs", "4c", 0.1084, 0.25, 0.1444], ["N", "4c", 0.3574, 0.25, 0.8934], ["H", "4c", 0.2658, 0.25, 0.8331], ["H", "4c", 0.4895, 0.25, 0.8639], ["H", "8d", 0.1698, 0.545, 0.4361], ["F", "4c", 0.1365, 0.25, 0.7398], ["F", "4c", 0.2593, 0.25, 0.4984]], "relaxed_in": "r²SCAN", "starting_structure": "a calculated one from the Materials Project"}, "values": {"host_band_gap_eV": 7.72, "stable_charges": [1, -1], "transition_levels": [{"charges": "+1/-1", "above_valence_band_eV": 5.5, "below_conduction_band_eV": 2.22}]}, "ground_state": {"method": "r²SCAN", "program": "our DFT code", "energy_above_hull_meV_per_atom": 0, "magnetic_order": "none"}, "notes_on_the_results": {"notes": ["VASP then ran HSE06 on four of the defect's structures and on the perfect cell, with the atoms held. Those are the states that were stable in r²SCAN or might become so, and the hybrid hasn't tested any other charge. The valence-band top is the perfect cell's highest level, moved by r²SCAN's step from its k-point to the true top, and the gap of 7.7 eV is HSE06's by our DFT code.", "As the Fermi level rises through the gap, the defect's charge goes from +1 to −1. (+1/−1) lies 5.50 eV above the valence-band top and 2.22 eV below the conduction-band bottom. It takes more than one electron at once (negative U), and there the charge 0 lies 2.10 eV higher by a hydrogen-like estimate.", "Counting from the valence-band top, the study from r²SCAN's energies, in the same gap, has (+1/−1) at 5.35 eV.", "At a charge of +1, it has 1 F at 1.02 Å, and 2 H atoms have moved 1.4 to 1.6 Å off their sites. At a charge of −1, it has 1 H at 0.74 Å, and one H atom has moved 1.5 Å towards it.", "HSE06 often makes so wide a gap too narrow, by a few tenths of an eV or, in the widest, by over 2 eV, so levels may lie further from one edge or both than is given, and one just inside the true gap may be missed."]}, "run_times": {"this_property": ["Our DFT code, r²SCAN single point (32 atoms, 24 k-points): 13 s on 4 vCPUs (AMD EPYC).", "Our DFT code, r²SCAN single point (32 atoms, 96 k-points): 8 s on 16 vCPUs (AMD EPYC).", "Our DFT code, HSE06 single point with band energies (32 atoms, 18 k-points, bands at 1 k-point): 39 s on 16 vCPUs (AMD EPYC).", "Our DFT code, r²SCAN single point with band energies (32 atoms, 48 k-points, bands at 4 k-points): 22 s on 4 vCPUs (AMD EPYC).", "Our DFT code, r²SCAN DFPT Γ-point phonons, permittivity and Born charges with their ground state (32 atoms, 24 k-points, further k-points of its own for the field's response): 57 s on 16 vCPUs (AMD EPYC).", "pydefect, finite-size charge corrections, 19 runs: 2 to 6 s each on 4 vCPUs (AMD EPYC), summing to 45 s.", "Its runs, timed or not, include those on the perfect crystal, and the semilocal search for the defect's structures."]}}